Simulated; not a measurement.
{"material": "amorphous Ge₂₉Se₆₆S₅", "family": "selector and phase-change alloys", "design": {"base": "Se", "second": "Ge", "second_percent": 29, "third": "S", "third_percent": 5, "fourth": null, "fourth_percent": 0}, "nominal_atomic_percent": {"Ge": 29.0, "S": 5.0, "Se": 66.0}, "method": "A learned potential (a NEP) cooled 6 melts of about 100 atoms (starting temperature 1200 K) at 0.7 K/ps, under 0.3 GPa, and another, PET-MAD, annealed them. r²SCAN+rVV10 then relaxed each glass's atoms and volume at 0 K. The melts were cooled under a load, which was chosen to bring six trial glasses near their measured densities. So fast a quench leaves more disorder than a real glass has, and the composition may really crystallise or unmix. VASP then calculated the cells in r²SCAN+rVV10 at one k-point, without spin. A cell counts as relaxed if no force is over 0.15 eV/Å. A learned potential proposes how the ions follow a strain or a field, and directions in which it slides are pinned. That can leave one cell's modulus a fifth too high. The moduli are Voigt's averages, an upper bound. Neighbours are counted within 0.4 Å of the sum of their covalent radii but not across four-membered rings, and their means are over the atoms. The mean bond length averages each kind of bond's median. The formation energy is from the elements' crystals and molecules, whose runs had their own cutoff and k-meshes, with no correction. The electrons' responses are plain r²SCAN's. The spectrum is of independent electrons on a finer mesh, with the empty bands raised by HSE06's shift. Tauc's line is fitted where α is 100,000 to 400,000 per cm. The index is at 1550 nm, from that spectrum alone. The index leaves out the defects' absorption, below the Tauc gap or under 0.25 eV in r²SCAN. A nearly gapless cell's index can be a fifth from the others'.", "check_against_measurements": {"summary": "Against measurements on chalcogenide films and glasses, this method's mean error, and its root-mean-square error in a change, were: density 3% low and 4% (32 cases, and 1 with no value); Young's modulus 14% low and 20% (32 cases); index 7% high and 11% (18 cases); dielectric constant κ 4% high and 24% (8 cases, and 2 with no value); Tauc gap 22% low and 29% (27 cases). Over amorphous materials of all sorts, they were 1% high and 2% for 50 bond lengths, and 1% high and 13% for 53 coordination numbers. Between like materials the Tauc gap did no better than predicting no change. There were too few cases to judge dielectric constant κ. No formation energy or thermal conductivity was compared.", "properties": {"density": {"bar": "met", "least_change_taken_as_resolved": "10%"}, "Young's modulus": {"bar": "missed, with an error in a change of 20%, against a bar of 13% and 44% for predicting no change", "least_change_taken_as_resolved": "22%"}, "refractive index": {"bar": "missed, with an error in a change of 11%, against a bar of 3.5% and 22% for predicting no change", "least_change_taken_as_resolved": "13%"}, "mean bond length": {"bar": "missed, with an error in a change of 2.7% among films, against a bar of 2% and 22% for predicting no change", "least_change_taken_as_resolved": "4%"}, "mean coordination number": {"bar": "missed, with an error in a change of 13% (15% among films), against a bar of 10% and 69% for predicting no change", "least_change_taken_as_resolved": "17%"}}, "failed": {"Tauc gap, between like materials": "an error in a change of 29%, against a bar of 9% and 24% for predicting no change"}}, "remarks": ["Tauc's line is fitted to the cells' mean r²SCAN spectrum of independent electrons, raised by that much, where α is 100,000 to 400,000 cm⁻¹."], "density_g_per_cm3": {"mean": 4.036, "standard_error": 0.038, "cells": 6}, "youngs_modulus_gpa": {"mean": 14.513, "standard_error": 1.756, "cells": 5}, "refractive_index": {"mean": 2.401, "standard_error": 0.033, "cells": 4}, "static_dielectric_constant": {"mean": 8.082, "standard_error": 0.555, "cells": 4}, "tauc_gap_ev": {"mean": 1.723, "standard_error": 0.107, "cells": 4}, "mean_coordination": {"mean": 2.583, "standard_error": 0.003, "cells": 6}, "mean_bond_length_angstrom": {"mean": 2.366, "standard_error": 0.001, "cells": 6}, "formation_energy_ev_per_atom": {"mean": -0.179, "standard_error": 0.003, "cells": 6}, "reuss_lower_bound_on_youngs_modulus_gpa": 9.814, "neighbours": {"Ge": {"Ge": {"number": 0.023, "median_distance_angstrom": 2.591}, "S": {"number": 0.322, "median_distance_angstrom": 2.241}, "Se": {"number": 3.626, "median_distance_angstrom": 2.38}}, "S": {"Ge": {"number": 1.867, "median_distance_angstrom": 2.241}, "Se": {"number": 0.133, "median_distance_angstrom": 2.2}}, "Se": {"Ge": {"number": 1.593, "median_distance_angstrom": 2.38}, "Se": {"number": 0.414, "median_distance_angstrom": 2.354}}}, "spectrum": {"note": "Near and below the gap it includes the defect states that so fast a quench leaves.", "photon_energy_ev": [0.7, 1.2, 1.7, 2.2, 2.7, 3.2, 3.7, 4.2, 4.7], "epsilon_2": [0.0, 0.0, 0.055, 0.656, 2.455, 4.315, 5.194, 4.867, 4.977]}, "notes_on_the_results": {"remarks": ["Cell 2 gave no elastic constants. They came out unstable, which this method's noise can cause.", "HSE06's highest filled and lowest empty levels at Γ, which may be a defect's, lie 1.43, 1.71, 1.85, 2.13 eV apart in the cells. It puts the six levels on each side of the gap 0.61 eV further apart, on average, than r²SCAN does.", "The cells' own indices are 2.442, 2.371, 2.467, 2.320, and those cells' mean density is 4.019 g/cm³."]}, "run_times": ["melt and quench on a learned NEP in LAMMPS, and an anneal on PET-MAD-S 1.6, 6 runs (100 atoms): 999 to 1,063 s each on 4 vCPUs (AMD EPYC).", "r²SCAN+rVV10 relaxation in VASP, 6 runs (100 atoms): 476 to 1,883 s each on 16 vCPUs (AMD EPYC).", "r²SCAN response to a field in VASP, 4 runs (100 atoms): 1,614 to 2,347 s each on 16 vCPUs (AMD EPYC).", "r²SCAN+rVV10 force constants in VASP, 4 runs (100 atoms): 649 to 1,145 s each on 16 vCPUs (AMD EPYC).", "r²SCAN+rVV10 elastic constants in VASP, 5 runs (100 atoms): 939 to 1,310 s each on 16 vCPUs (AMD EPYC, Intel Xeon).", "HSE06 levels in VASP, 4 runs (100 atoms): 203 to 242 s each on 16 vCPUs (AMD EPYC).", "r²SCAN optical spectrum in VASP, 4 runs (100 atoms): 813 to 1,081 s each on 16 vCPUs (AMD EPYC).", "r²SCAN+rVV10 elastic constants in VASP, with no result: 1,429 s on 16 vCPUs (AMD EPYC)."]}